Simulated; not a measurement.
{"formula": "Li2CaTa2O7", "space_group": "Cmcm", "property": "electronic permittivity and Born charges", "method": {"name": "HSE06 perturbation theory, with the ions held, on the structure from r²SCAN", "program": "dft", "known_error": "In our tests of HSE06 on 19 crystals without moments, the electronic permittivity was typically 2% from the measured one, and at worst 35% too low."}, "notes": ["The indices and the reflectance, at normal incidence, hold well below the gap and above the vibrations, and the polarisability is by Clausius and Mossotti's relation. A single permittivity is a mean over directions, and the single index and the reflectance follow from the mean electronic permittivity. The principal indices are listed lowest first, and the birefringence is their spread.", "Tensors have x along a and y in the plane of a and b, and a Born tensor is that of the atom at its site's listed position, with a row for each direction of the field. An element's sites are numbered in the structure's order.", "The values leave out spin–orbit coupling.", "The remaining notes are on the crystal's structure and ground state.", "A real form can lie above another if it is made at high pressure or temperature. DFT can also misrank two forms, as r²SCAN puts rutile above anatase, and hcp Co above bcc.", "In a wide-gap oxide of Ti, V, Nb, Ta, Mo or W, the gap in r²SCAN is typically 0 to 15% below the measured edge of absorption, by our tests."], "caution": "Some of these results are doubtful; see the notes after them.", "values": {"electronic_permittivity": 3.94, "refractive_index": 1.99, "principal_refractive_indices": [1.95, 2.003, 2.003], "birefringence": 0.053, "reflectance_below_the_gap": 0.109, "electronic_polarisability_Å3_per_formula_unit": 16.3, "electronic_permittivity_tensor": [[3.8, 0, 0], [0, 4.01, 0], [0, 0, 4.01]], "born_charges_e": [{"site": "Li", "mean": 1.13, "tensor": [[1.36, 0, 0], [0, 1.0, 0.09], [0, -0.03, 1.01]]}, {"site": "Ca", "mean": 2.36, "tensor": [[2.08, 0, 0], [0, 2.56, 0], [0, 0, 2.44]]}, {"site": "Ta", "mean": 6.97, "tensor": [[6.26, -0.22, 0], [0.7, 7.33, 0], [0, 0, 7.32]]}, {"site": "O1", "mean": -2.73, "tensor": [[-4.2, 0, 0], [0, -2.11, 0], [0, 0, -1.87]]}, {"site": "O2", "mean": -2.89, "tensor": [[-1.44, 0, 0], [0, -3.53, 2.0], [0, 2.28, -3.69]]}, {"site": "O3", "mean": -2.8, "tensor": [[-1.48, 0, 0], [0, -3.49, -1.76], [0, -1.68, -3.44]]}, {"site": "O4", "mean": -2.22, "tensor": [[-3.64, 0.29, 0], [0.42, -1.53, 0], [0, 0, -1.49]]}]}, "structure": {"cell": {"a": 18.077, "b": 5.511, "c": 5.529}, "sites": [["Li", "8e", 0.237, 0, 0], ["Ca", "4c", 0, 0.2499, 0.25], ["Ta", "8g", 0.1127, 0.7461, 0.25], ["O", "4c", 0, 0.8312, 0.25], ["O", "8e", 0.1198, 0, 0], ["O", "8e", 0.4158, 0, 0], ["O", "8g", 0.2147, 0.6961, 0.25]], "relaxed_in": "r²SCAN", "starting_structure": "a calculated one from the Materials Project"}, "ground_state": {"method": "r²SCAN", "program": "dft", "energy_above_hull_meV_per_atom": 6, "magnetic_order": "none"}, "notes_on_the_results": {"notes": ["Those differ slightly, which adds to the error of any difference between the runs, and can by itself fail a check.", "The field's k-mesh was a little too coarse. So HSE06's response is corrected by two thirds of the change that r²SCAN shows from that mesh to a converged one, since HSE06's electronic permittivity changed by about that share in our tests. Uncorrected, the mean electronic permittivity is 3.92.", "The structure's stability wasn't tested in HSE06. In r²SCAN a vibration at Γ is imaginary, at 99i cm⁻¹.", "The remaining notes are on the crystal's structure and ground state.", "The crystal lies 6 meV per atom above another structure of this formula, one from the Materials Project in space group Pnma."]}, "run_times": {"this_property": ["HSE06 single point (24 atoms, 15 k-points): 16 s on 16 vCPUs (AMD EPYC).", "HSE06 DFPT permittivity and Born charges with their ground state (24 atoms, 15 k-points): 5.9 min on 16 vCPUs (AMD EPYC).", "r²SCAN DFPT permittivity and Born charges with their ground state (24 atoms, 15 k-points): 28 s on 16 vCPUs (AMD EPYC).", "r²SCAN DFPT permittivity and Born charges with their ground state (24 atoms, 36 k-points, further k-points of its own for the field's response): 23 s on 16 vCPUs (AMD EPYC).", "Together these used 1.9 vCPU-hours."]}}